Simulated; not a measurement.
{"formula": "BaSrAu2Ga2", "space_group": "P-3m1", "property": "electric field gradients and quadrupole couplings", "method": {"name": "r²SCAN", "program": "dft", "known_error": "These runs use's own PAW data, which differ from the ground state's."}, "notes": ["The gradients are for atoms at rest. Vzz is the tensor's principal value of largest size. A coupling is the size of eQVzz/h, for the isotope's tabulated quadrupole moment Q (Stone, IAEA, INDC(NDS)-0833, 2021).", "Spin–orbit coupling is left out, which can move the gradients at and beside Au. In our tests it moved some heavy elements' by next to nothing, and Bi's in Bi₂Se₃ by over half."], "caution": "Some of these results are doubtful; see the notes after them.", "structure": {"cell": {"a": 4.549, "c": 8.971}, "sites": [["Ba", "1a", 0, 0, 0], ["Sr", "1b", 0, 0, 0.5], ["Au", "2d", "1/3", "2/3", 0.2674], ["Ga", "2d", "1/3", "2/3", 0.7354]], "relaxed_in": "r²SCAN", "starting_structure": "a calculated one from the Alexandria database"}, "values": {"sites": {"Ba": {"Vzz_1e21_V_per_m2": -9.93, "asymmetry": 0.0, "isotope": "137Ba", "quadrupole_coupling_size_MHz": 56.7, "highest_NQR_line_MHz": 28.3}, "Sr": {"Vzz_1e21_V_per_m2": -2.12, "asymmetry": 0.0, "isotope": "87Sr", "quadrupole_coupling_size_MHz": 15.7, "highest_NQR_line_MHz": 2.61}, "Au": {"Vzz_1e21_V_per_m2": 31.5, "asymmetry": 0.0, "Vzz_axis": "along c", "isotope": "197Au", "quadrupole_coupling_size_MHz": 416, "highest_NQR_line_MHz": 208}, "Ga": {"Vzz_1e21_V_per_m2": 10.7, "asymmetry": 0.0, "isotope": "69Ga", "quadrupole_coupling_size_MHz": 44.0, "highest_NQR_line_MHz": 22.0}}}, "ground_state": {"method": "r²SCAN", "program": "dft", "energy_above_hull_meV_per_atom": 56, "magnetic_order": "none"}, "notes_on_the_results": {"notes": ["By Löwdin's projections in the DFT code, Au's d orbitals hold 9.60 electrons, and dxy + dx²−y² − (dxz + dyz)/2 − dz² is −0.06, with z along the axis of Vzz. These counts move charge from anions to cations, so they compare only between sites with like neighbours, and to about 0.03 electron. A positive imbalance makes Vzz more positive, but uneven p orbitals, which aren't counted, often outweigh it.", "The gradient at Au is less sure than the known error says. Those of linear gold(I) were 11 to 38% too small, and those of square-planar gold(III) up to 1.9 mm/s off, most of all where the measured one is near zero.", "At Ba, Sr and Ga, a coarser mesh of k-points may change the gradient by up to a quarter, or by 0.04 × 10²¹ V/m² where it is small."]}, "run_times": {"this_property": ["r²SCAN single point with electric field gradients (6 atoms, 2,916 k-points): 70 s on 4 vCPUs (Intel Xeon).", "r²SCAN single point with electric field gradients on a coarser k-mesh as a check (6 atoms, 1,344 k-points): 26 s on 4 vCPUs (Intel Xeon).", "r²SCAN single point (6 atoms, 726 k-points): 13 s on 4 vCPUs (AMD EPYC).", "Together these used 7.3 vCPU-minutes."]}}